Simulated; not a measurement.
{"series": "MoO2(CH3)Br*, on the clean faces of conductors", "what_changes": "the face", "about": "These values are gathered from the members' own records, and the series may have further members that aren't given here. A pair of members is compared in the methods that have both. The methods disagree on it if two put it in opposite orders, each by more than any stated margin, and it's otherwise too close to tell if one is within that margin. Signs are counted likewise. A percentage is null where the mean size is within the margin. Agreement between methods doesn't show that they're right.", "quantities": [{"quantity": "the energy of Mo(solid) + HBr(g) + CH4(g) + 2 H2O(g) → MoO2(CH3)Br* + 3 H2(g), in eV", "methods_and_checks": ["Plane-wave PAW DFT. rev-vdW-DF2 made the structures and vibrations, from starts that learned potentials proposed, and r²SCAN+rVV10, optB88-vdW and RPBE are single points on those structures. optB88-vdW is close kin to rev-vdW-DF2, so their agreement shows little, and RPBE has no dispersion, so it binds large fragments too weakly. A star marks what is adsorbed. Each fragment is alone in its cell on a clean face, where a film that grows is crowded and rough. Energies are electronic, with no zero-point energy unless they say so. Against 9 binding energies of H, O and small molecules on Ru, Rh and Ir, derived from measurements, the mean absolute error was 0.33 eV (29% of the mean size) in rev-vdW-DF2, 0.49 (43%) in r²SCAN+rVV10, 0.33 (29%) in optB88-vdW and 0.29 (25%) in RPBE. In rev-vdW-DF2, all of them were too strong. RPBE's error is mostly that of NH₃ and two alkanes, which it binds too weakly or not at all. In rev-vdW-DF2, 7 differences between them of over 0.2 eV (0.61 on average) were 25% off, and 100% had the right sign. So rev-vdW-DF2 missed our pass mark (0.2 eV and 25%, with differences under 50% off and 85% right in sign). Trends between faces are barely tested. No measured case had a halogen, a precursor or a large ligand, or was on Mo or a compound. In all 26 whole reactions that were checked against tabulated enthalpies (of metal halides, carbonyls and RuO₄), all four methods put the way from the gaseous precursor to the film too far uphill, by a mean 1.6 to 1.9 eV a molecule (47% to 57% of the mean size). Their spread doesn't show this error, and how it's shared among the steps is unknown."], "members": [{"member": "Mo(110)", "rev-vdW-DF2": -3.85, "r²SCAN+rVV10": -4.22, "optB88-vdW": -4.07, "RPBE": -1.98}, {"member": "Mo(111)", "rev-vdW-DF2": -4.96, "r²SCAN+rVV10": -5.37, "optB88-vdW": -5.13, "RPBE": -3.23}, {"member": "Mo(321)", "note": "In DFT 1 of its 5 starts didn't stay whole, and the lowest of those became MoO2(CH3)* + Br*, so this minimum may be a high and short-lived one, whose energy is no guide to how strongly the face binds it.", "rev-vdW-DF2": -4.78, "r²SCAN+rVV10": -5.17, "optB88-vdW": -4.95, "RPBE": -2.9}], "agreement": {"margin": 0.05, "all methods but RPBE": {"on_each_member's_sign": {"agree": 3, "disagree": 0}, "on_each_pair's_order": {"agree": 3, "disagree": 0}}, "all methods": {"on_each_member's_sign": {"agree": 3, "disagree": 0}, "on_each_pair's_order": {"agree": 3, "disagree": 0}}, "r²SCAN+rVV10 against rev-vdW-DF2": {"on_each_member's_sign": {"agree": 3, "disagree": 0}, "on_each_pair's_order": {"agree": 3, "disagree": 0}, "mean_difference": -0.39, "mean_absolute_difference_as_percent_of_the_mean_size": 8.6, "mean_absolute_difference_in_changes_between_members_as_percent_of_their_mean_size": 3.6}, "optB88-vdW against rev-vdW-DF2": {"on_each_member's_sign": {"agree": 3, "disagree": 0}, "on_each_pair's_order": {"agree": 3, "disagree": 0}, "mean_difference": -0.187, "mean_absolute_difference_as_percent_of_the_mean_size": 4.1, "mean_absolute_difference_in_changes_between_members_as_percent_of_their_mean_size": 4.5}, "RPBE against rev-vdW-DF2": {"on_each_member's_sign": {"agree": 3, "disagree": 0}, "on_each_pair's_order": {"agree": 3, "disagree": 0}, "mean_difference": 1.83, "mean_absolute_difference_as_percent_of_the_mean_size": 40.3, "mean_absolute_difference_in_changes_between_members_as_percent_of_their_mean_size": 13.5}}}]}